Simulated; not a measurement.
{"defect": "a vacancy of N", "place": "1.6 Å into the GaN from interface 1, the Ga face, (0001), of GaN under Al₀.₅Ga₀.₅N", "stack": "Al₀.₅Ga₀.₅N on GaN(0001)", "series": ["the N vacancy in a stack of Al₀.₅Ga₀.₅N on GaN(0001), by its depth at interface 1, the Ga face, (0001), of GaN under Al₀.₅Ga₀.₅N"], "model": "The clean cell has 320 atoms and is 12.7 × 11.0 Å in the plane. It repeats 13 Å of GaN and 13 Å of Al₀.₅Ga₀.₅N, with no vacuum. The cell is a coherent (0001) superlattice of 13 Å of GaN and 13 Å of Al₀.₅Ga₀.₅N, with GaN's r²SCAN lattice constant in the plane (a = 3.184 Å). The Al₀.₅Ga₀.₅N is stretched by 1.3%. An alloy is ordered, so that each site's four neighbours have their sublattice's mean composition, and its band edges differ somewhat from a random one's. The stack has no carriers to screen its interfaces' polarisation charges, so each layer has a field, and there is no electron gas. It was built from the ideal lattices, and r²SCAN relaxed its atoms and its period.", "method": "Plane-wave PAW DFT in our DFT code, with waves that fade out about a cutoff of 510 eV and end at 561, the one k-point (¼, ¼, ¼) and 0.01 eV of Gaussian smearing. The meta-GGA r²SCAN and the screened hybrid HSE06 each relaxed all the atoms, at a fixed lattice. The learned potential PET-MAD, which knows no charge, relaxed 86 starts near this site and proposed 28 forms. Rough neutral single points, and then the relaxed states' orbitals, suggested which charges could be stable with the Fermi level between about -0.4 and 3.8 eV on HSE06's scale below. No charge past ±4 was tried, nor past ±2 in a cell that differs from the clean one only by an O atom or an added H. r²SCAN relaxed the likeliest forms, and some that were built by rule, with the charge +3, +2, +1, 0, −1, −2, −3 or −4. In each charge that it held, it also relaxed any new form among the lowest two that another learned potential found from those forms and 32 or more distortions. That search had two rounds, whose starts and forms are counted together, repeats included. The second had more and other distortions, and handed up to twice as many forms to r²SCAN. HSE06 relaxed the lowest of them and further starts, with the charge +3, +2, +1, 0, −1 or −2. Each charge's lowest state was then solved again, in every functional, with a free spin and a search for lower electronic states. A charge counts only if it stays at the defect. Its periodic images are removed by this study's own solution of Komsa and Pasquarello's model, with a Gaussian charge and a fitted dipole between layers of calculated permittivity, lined up at the far atoms. As a check, HSE06 relaxed each state again in a cell of twice the area, without that search. A layer's band edges are calculated apart, in the same functional on a k-mesh, and lined up by the potential at its inner atoms. They are the bulk material's, and lack a thin layer's confinement, though a monolayer's are those of the lone sheet. A crystal's have r²SCAN's shift from spin–orbit coupling, which nothing else has, and a glass's lie in the tails of its bands. No energy has vibrations or temperature.", "known_errors": "Against 10 measured levels of dangling bonds at Si and SiC under SiO₂, HSE06 was 0.58 eV off on average (28% of the gap). That failed our check, as it did no better between like cases than predicting no change. On Si its +1/0 levels were on average 0.31 eV too low (28%), and its 0/−1 levels 0.13 eV too high (12%). On SiC those of a C adatom over a second-layer C, which may not be the measured centre, were 2.01 eV too high (62%). Against 46 measured levels of main-group defects in bulk crystals, placed in the middle of such stacks' channels, HSE06 gave a value for 43, and was 0.13 eV off on average (7% of the gap). That missed our marks, but beat predicting no change between like cases. Against 24 measured levels of transition metals placed likewise, HSE06 was 0.18 eV off on average (13% of the gap). That passed our check. Against 7 measured valence offsets of heterojunctions, HSE06 was 0.12 eV off on average (23% of their size). That missed our marks, but beat predicting no change between like cases. HSE06's isotropic hyperfine couplings were a median of 22% from 9 measured ones. That missed our marks, but beat predicting no change between like cases. A 4×4 k-mesh moved r²SCAN's formation energies of seven defects by up to 0.03 eV (about 1%) in a stack on Si that is 12 Å wide, and a Si vacancy's by 0.18 eV (about 5%) in one of 11 Å. The search for forms had one round unless the method says two, and it can miss a lower one, above all in a glass. After one round, a harder search put some charge over 0.1 eV lower in r²SCAN in 18 of 70 random defects, by 0.55 eV on average (19% of those formation energies) and up to 1.3. After two, a third round did so in 8 of 50 others, by 0.47 eV on average (23% of those formation energies) and up to 1.0. A state with fewer than two unpaired electrons had our DFT code's light search for lower electronic states, and its standard one lowered none of 180 such states. In 139 defects, VASP's r²SCAN levels on the same structures differed by 0.02 eV on average (0.8% of the first layer's HSE06 gap).", "conventions": "Edges, levels and orbitals count from each functional's own valence edge of GaN, where that layer comes nearest to the defect. A formation energy has the Fermi level there, and exchanges atoms with N₂ molecules. Atoms keep their numbers in the clean stack. The near atoms' places count from the defect's centre, with z across the layers. Each is at its periodic image nearest that, so a bond may cross the cell's edge. An IAO charge is an atom's charge in our DFT code's intrinsic atomic orbitals. A distortion includes any shift of whole layers against each other, which so small a cell can exaggerate.", "the_site_in_the_clean_stack_in_HSE06": {"atoms": [{"atom": "N139", "bonds_angstrom": ["Ga 1.944", "Ga 1.944", "Ga 1.945", "Ga 1.961"], "bond_angles_degrees": [108.8, 108.8, 109.2, 109.9, 110.1, 110.1], "iao_charge": -0.85}], "distances_between_its_neighbours_angstrom": [3.17, 3.17, 3.18, 3.18, 3.19, 3.19]}, "band_edges_eV": {"HSE06": {"GaN": {"valence": 0.0, "conduction": 3.21}, "Al₀.₅Ga₀.₅N": {"valence": -0.39, "conduction": 3.76}}, "HISS": {"GaN": {"valence": 0.0, "conduction": 4.06}, "Al₀.₅Ga₀.₅N": {"valence": -0.43, "conduction": 4.63}}, "TASK": {"GaN": {"valence": 0.0, "conduction": 3.11}, "Al₀.₅Ga₀.₅N": {"valence": -0.4, "conduction": 3.77}}, "r²SCAN": {"GaN": {"valence": 0.0, "conduction": 2.36}, "Al₀.₅Ga₀.₅N": {"valence": -0.38, "conduction": 2.98}}, "G₀W₀ from HSE06, in the bulk crystal, on HSE06's scale, with no like correction to the defect's levels": {"known_error": "G₀W₀'s edges aren't shown to be better than the hybrids'. It has no vertex terms or vibrations, its gap of Si is 1.41 eV, or 26% over the 1.12 measured at room temperature, and a start from r²SCAN made seven crystals' gaps 6 to 15% narrower.", "GaN": {"valence": -0.8, "conduction": 3.11}, "Al₀.₅Ga₀.₅N": {"valence": -1.25, "conduction": 3.74}}}, "lowest held charges as the Fermi level rises through the gap of GaN": {"HSE06": ["+3", "+1", "0", "−1"], "HISS": ["+3", "+1", "0", "−1"], "TASK": ["+1", "0", "−1"], "r²SCAN": ["+1"]}, "charge_transition_levels": [{"charges": "+3/+2", "eV": {"HSE06": 0.48, "HISS": 0.91, "TASK": 0.01, "r²SCAN": -0.11}, "against GaN": {"in the gap": ["HSE06", "HISS", "TASK"], "under the valence edge": ["r²SCAN"]}, "in_HSE06": {"both_charges_can_be_the_lowest": false, "mass_weighted_distortion_angstrom_root_u": 3.9, "from the edges of GaN, eV": {"over_valence": 0.48, "under_conduction": 2.73}, "from the edges of Al₀.₅Ga₀.₅N, eV": {"over_valence": 0.87, "under_conduction": 3.28}, "at the fixed atoms of charge +3": {"vertical_level_eV": 1.44, "relaxation_energy_eV": 0.96}, "at the fixed atoms of charge +2": {"vertical_level_eV": -0.31, "relaxation_energy_eV": 0.79}, "eV in a cell of twice the area": 0.47}}, {"charges": "+3/+1", "eV": {"HSE06": 0.44, "HISS": 0.88, "TASK": -0.07, "r²SCAN": -0.12}, "against GaN": {"in the gap": ["HSE06", "HISS"], "under the valence edge": ["TASK", "r²SCAN"]}, "in_HSE06": {"both_charges_can_be_the_lowest": true, "mass_weighted_distortion_angstrom_root_u": 7.5, "from the edges of GaN, eV": {"over_valence": 0.44, "under_conduction": 2.77}, "from the edges of Al₀.₅Ga₀.₅N, eV": {"over_valence": 0.83, "under_conduction": 3.32}, "eV in a cell of twice the area": 0.43}}, {"charges": "+2/+1", "eV": {"HSE06": 0.4, "HISS": 0.85, "TASK": -0.14, "r²SCAN": -0.13}, "against GaN": {"in the gap": ["HSE06", "HISS"], "under the valence edge": ["TASK", "r²SCAN"]}, "in_HSE06": {"both_charges_can_be_the_lowest": false, "mass_weighted_distortion_angstrom_root_u": 3.6, "from the edges of GaN, eV": {"over_valence": 0.4, "under_conduction": 2.81}, "from the edges of Al₀.₅Ga₀.₅N, eV": {"over_valence": 0.79, "under_conduction": 3.36}, "at the fixed atoms of charge +2": {"vertical_level_eV": 1.35, "relaxation_energy_eV": 0.95}, "eV in a cell of twice the area": 0.38}}, {"charges": "+1/0", "eV": {"HSE06": 3.11, "HISS": 3.63, "TASK": 2.69, "r²SCAN": 2.44}, "against GaN": {"in the gap": ["HSE06", "HISS", "TASK"], "over the conduction edge": ["r²SCAN"]}, "in_HSE06": {"both_charges_can_be_the_lowest": true, "mass_weighted_distortion_angstrom_root_u": 3.3, "from the edges of GaN, eV": {"over_valence": 3.11, "under_conduction": 0.1}, "from the edges of Al₀.₅Ga₀.₅N, eV": {"over_valence": 3.49, "under_conduction": 0.66}, "at the fixed atoms of charge +1": {"vertical_level_eV": 3.78, "relaxation_energy_eV": 0.67}, "at the fixed atoms of charge 0": {"vertical_level_eV": 2.27, "relaxation_energy_eV": 0.84}, "eV in a cell of twice the area": 3.1}}, {"charges": "0/−1", "eV": {"HSE06": 3.17, "HISS": 3.68, "TASK": 2.73, "r²SCAN": 2.6}, "against GaN": {"in the gap": ["HSE06", "HISS", "TASK"], "over the conduction edge": ["r²SCAN"]}, "in_HSE06": {"both_charges_can_be_the_lowest": true, "mass_weighted_distortion_angstrom_root_u": 3.0, "from the edges of GaN, eV": {"over_valence": 3.17, "under_conduction": 0.04}, "from the edges of Al₀.₅Ga₀.₅N, eV": {"over_valence": 3.56, "under_conduction": 0.59}, "at the fixed atoms of charge 0": {"vertical_level_eV": 3.93, "relaxation_energy_eV": 0.76}, "at the fixed atoms of charge −1": {"vertical_level_eV": 2.39, "relaxation_energy_eV": 0.78}, "eV in a cell of twice the area": 3.18}}], "U = E(q+1) + E(q−1) − 2E(q), in eV, by q": {"+2": {"HSE06": -0.08, "HISS": -0.05, "TASK": -0.15, "r²SCAN": -0.02}, "+1": {"HSE06": 2.7, "HISS": 2.77, "TASK": 2.83, "r²SCAN": 2.57}, "0": {"HSE06": 0.07, "HISS": 0.06, "TASK": 0.04, "r²SCAN": 0.16}}, "charge_states": [{"charge": "+3", "formation_energy_eV": {"HSE06": 0.19, "HISS": -0.68, "r²SCAN": 2.07}, "in_HSE06": {"net_spin_moment_mu_B": 0, "atoms": [{"atom": "Ga151", "bonds_angstrom": {"N131": 1.86, "N142": 1.861, "N167": 1.869}, "bond_angles_degrees": [116.9, 118.3, 119.9], "iao_charge": 0.88, "iao_charge_in_the_clean_stack": 0.85}, {"atom": "Ga147", "bonds_angstrom": {"N143": 1.86, "N135": 1.861, "N163": 1.869}, "bond_angles_degrees": [116.9, 118.4, 119.8], "iao_charge": 0.88, "iao_charge_in_the_clean_stack": 0.85}, {"atom": "Ga160", "bonds_angstrom": {"N132": 1.86, "N133": 1.862, "N176": 1.877}, "bond_angles_degrees": [118.0, 118.1, 119.2], "iao_charge": 0.88, "iao_charge_in_the_clean_stack": 0.85}, {"atom": "Ga123", "bonds_angstrom": {"N103": 1.867, "N112": 1.867, "N99": 1.868}, "bond_angles_degrees": [119.7, 119.8, 119.9], "iao_charge": 0.88, "iao_charge_in_the_clean_stack": 0.85}], "distances_across_the_defect_angstrom": {"Ga151–Ga147": 3.88, "Ga151–Ga160": 3.88, "Ga147–Ga160": 3.88, "Ga147–Ga123": 3.96, "Ga151–Ga123": 3.96, "Ga160–Ga123": 3.98}, "largest_move_of_a_host_atom_angstrom": {"within 5 Å": 0.56, "beyond": 0.11}, "localised_orbitals": [{"eV": 1.33, "spin": "both", "filling": 0.0, "share_on_the_near_atoms": 0.86, "largest_shares": {"Ga160": 0.16, "Ga147": 0.15, "Ga151": 0.15, "Ga123": 0.08}}, {"eV": 3.77, "spin": "both", "filling": 0.0, "share_on_the_near_atoms": 0.61, "largest_shares": {"Ga151": 0.19, "Ga160": 0.07, "Ga147": 0.07, "N131": 0.04}}, {"eV": 3.84, "spin": "both", "filling": 0.0, "share_on_the_near_atoms": 0.51, "largest_shares": {"Ga160": 0.11, "Ga147": 0.1, "Ga123": 0.05, "N133": 0.03}}], "included_correction_for_periodic_images_eV": 0.84, "near_atoms_angstrom": {"Ga147": [0.0, 2.24, 0.75], "Ga151": [1.94, -1.12, 0.75], "Ga160": [-1.94, -1.12, 0.77], "Ga123": [0.0, 0.0, -2.52], "N167": [1.63, -0.9, 2.58], "N132": [-3.18, 0.02, -0.02], "N163": [0.03, 1.86, 2.58], "N133": [-1.58, -2.77, -0.02], "N143": [-1.61, 2.76, -0.02], "N131": [3.2, 0.02, -0.03], "N142": [1.59, -2.77, -0.02], "N135": [1.61, 2.76, -0.03], "N112": [-1.61, -0.93, -2.61], "N103": [1.62, -0.93, -2.61], "Ga187": [0.0, 0.0, 3.21], "N99": [0.0, 1.87, -2.61], "N176": [-1.63, -0.94, 2.61]}}, "change of HSE06's formation energy in a cell of twice the area, eV": 0.04}, {"charge": "+2", "formation_energy_eV": {"HSE06": 0.67, "HISS": 0.22, "r²SCAN": 1.96}, "in_HSE06": {"net_spin_moment_mu_B": 1, "atoms": [{"atom": "Ga151", "bonds_angstrom": {"N131": 1.891, "N142": 1.892, "N167": 1.898}, "bond_angles_degrees": [113.3, 114.6, 115.4], "iao_charge": 0.77, "iao_charge_in_the_clean_stack": 0.85}, {"atom": "Ga147", "bonds_angstrom": {"N143": 1.892, "N135": 1.892, "N163": 1.898}, "bond_angles_degrees": [113.2, 114.6, 115.3], "iao_charge": 0.77, "iao_charge_in_the_clean_stack": 0.85}, {"atom": "Ga160", "bonds_angstrom": {"N132": 1.892, "N133": 1.893, "N176": 1.907}, "bond_angles_degrees": [114.3, 114.3, 115.0], "iao_charge": 0.77, "iao_charge_in_the_clean_stack": 0.85}, {"atom": "Ga123", "bonds_angstrom": {"N112": 1.878, "N103": 1.879, "N99": 1.879}, "bond_angles_degrees": [117.4, 117.4, 117.5], "iao_charge": 0.83, "iao_charge_in_the_clean_stack": 0.85}], "distances_across_the_defect_angstrom": {"Ga151–Ga147": 3.51, "Ga147–Ga160": 3.51, "Ga151–Ga160": 3.51, "Ga147–Ga123": 3.61, "Ga151–Ga123": 3.61, "Ga160–Ga123": 3.62}, "largest_move_of_a_host_atom_angstrom": {"within 5 Å": 0.34, "beyond": 0.03}, "hirshfeld_spins": {"Ga147": 0.15, "Ga151": 0.15, "Ga160": 0.15, "Ga123": 0.09}, "hyperfine_couplings_MHz": [{"atom": "Ga160", "isotope": "Ga-69", "isotropic": 78.9, "principal_values": [48.6, 48.7, 139.4]}, {"atom": "Ga147", "isotope": "Ga-69", "isotropic": 74.2, "principal_values": [43.7, 43.8, 135.1]}, {"atom": "Ga151", "isotope": "Ga-69", "isotropic": 73.1, "principal_values": [42.6, 42.7, 133.8]}, {"atom": "Ga123", "isotope": "Ga-69", "isotropic": -31.5, "principal_values": [-45.4, -45.4, -3.7]}], "localised_orbitals": [{"eV": -0.18, "spin": "up", "filling": 1.0, "share_on_the_near_atoms": 0.81, "largest_shares": {"Ga147": 0.14, "Ga151": 0.14, "Ga160": 0.14, "Ga123": 0.08}}, {"eV": 1.18, "spin": "down", "filling": 0.0, "share_on_the_near_atoms": 0.86, "largest_shares": {"Ga147": 0.15, "Ga151": 0.15, "Ga160": 0.15, "Ga123": 0.09}}, {"eV": 3.36, "spin": "up", "filling": 0.0, "share_on_the_near_atoms": 0.55, "largest_shares": {"Ga160": 0.17, "Ga147": 0.11, "N133": 0.04, "Ga151": 0.04}}, {"eV": 3.5, "spin": "up", "filling": 0.0, "share_on_the_near_atoms": 0.77, "largest_shares": {"Ga151": 0.25, "Ga147": 0.14, "Ga160": 0.07, "N142": 0.06}}], "included_correction_for_periodic_images_eV": 0.38, "near_atoms_angstrom": {"Ga147": [0.0, 2.03, 0.69], "Ga151": [1.76, -1.01, 0.69], "Ga160": [-1.76, -1.01, 0.71], "Ga123": [0.0, 0.0, -2.3], "N132": [-3.17, 0.01, -0.02], "N133": [-1.58, -2.75, -0.02], "N167": [1.62, -0.9, 2.58], "N163": [0.03, 1.86, 2.58], "N143": [-1.6, 2.75, -0.01], "N142": [1.58, -2.76, -0.01], "N131": [3.18, 0.01, -0.02], "N135": [1.6, 2.75, -0.02], "N112": [-1.6, -0.92, -2.6], "N103": [1.61, -0.93, -2.6], "N99": [0.0, 1.86, -2.6], "N176": [-1.62, -0.94, 2.61], "Ga187": [0.0, 0.0, 3.21]}}, "change of HSE06's formation energy in a cell of twice the area, eV": 0.03}, {"charge": "+1", "formation_energy_eV": {"HSE06": 1.08, "HISS": 1.08, "r²SCAN": 1.83}, "in_HSE06": {"net_spin_moment_mu_B": 0, "atoms": [{"atom": "Ga151", "bonds_angstrom": {"N131": 1.93, "N142": 1.93, "N167": 1.935}, "bond_angles_degrees": [108.8, 110.0, 110.7], "iao_charge": 0.68, "iao_charge_in_the_clean_stack": 0.85}, {"atom": "Ga147", "bonds_angstrom": {"N143": 1.93, "N135": 1.93, "N163": 1.935}, "bond_angles_degrees": [108.7, 110.0, 110.5], "iao_charge": 0.68, "iao_charge_in_the_clean_stack": 0.85}, {"atom": "Ga160", "bonds_angstrom": {"N132": 1.93, "N133": 1.93, "N176": 1.946}, "bond_angles_degrees": [109.7, 109.8, 110.4], "iao_charge": 0.68, "iao_charge_in_the_clean_stack": 0.85}, {"atom": "Ga123", "bonds_angstrom": {"N112": 1.91, "N103": 1.91, "N99": 1.91}, "bond_angles_degrees": [112.8, 112.8, 112.9], "iao_charge": 0.75, "iao_charge_in_the_clean_stack": 0.85}], "distances_across_the_defect_angstrom": {"Ga151–Ga147": 3.19, "Ga147–Ga160": 3.2, "Ga151–Ga160": 3.2, "Ga147–Ga123": 3.26, "Ga151–Ga123": 3.27, "Ga160–Ga123": 3.28}, "largest_move_of_a_host_atom_angstrom": {"within 5 Å": 0.1, "beyond": 0.01}, "localised_orbitals": [{"eV": -0.21, "spin": "both", "filling": 1.0, "share_on_the_near_atoms": 0.59, "largest_shares": {"Ga147": 0.09, "Ga151": 0.09, "Ga160": 0.09, "Ga123": 0.06}}, {"eV": 3.59, "spin": "both", "filling": 0.0, "share_on_the_near_atoms": 0.56, "largest_shares": {"Ga160": 0.17, "Ga147": 0.09, "Ga151": 0.05, "Ga123": 0.04}}, {"eV": 3.68, "spin": "both", "filling": 0.0, "share_on_the_near_atoms": 0.73, "largest_shares": {"Ga123": 0.24, "Ga147": 0.08, "Ga160": 0.07, "Ga151": 0.06}}, {"eV": 3.73, "spin": "both", "filling": 0.0, "share_on_the_near_atoms": 0.76, "largest_shares": {"Ga151": 0.24, "Ga147": 0.14, "Ga160": 0.07, "N142": 0.06}}], "included_correction_for_periodic_images_eV": 0.1, "near_atoms_angstrom": {"Ga147": [0.0, 1.84, 0.63], "Ga151": [1.6, -0.92, 0.63], "Ga160": [-1.6, -0.92, 0.65], "Ga123": [0.0, 0.0, -2.06], "N133": [-1.57, -2.74, -0.01], "N132": [-3.16, 0.01, -0.01], "N143": [-1.58, 2.74, 0.0], "N142": [1.58, -2.74, 0.0], "N163": [0.03, 1.84, 2.57], "N167": [1.61, -0.89, 2.57], "N135": [1.59, 2.74, -0.01], "N112": [-1.59, -0.92, -2.58], "N131": [3.17, 0.01, -0.01], "N99": [0.0, 1.84, -2.58], "N103": [1.59, -0.92, -2.58], "N176": [-1.61, -0.93, 2.59], "Ga187": [0.01, 0.0, 3.22]}}, "change of HSE06's formation energy in a cell of twice the area, eV": 0.01}, {"charge": "0", "formation_energy_eV": {"HSE06": 4.18, "HISS": 4.71, "r²SCAN": 4.27}, "in_HSE06": {"net_spin_moment_mu_B": 1, "atoms": [{"atom": "Ga151", "bonds_angstrom": {"N131": 1.946, "N142": 1.948, "N167": 2.001}, "bond_angles_degrees": [104.7, 105.9, 110.7], "iao_charge": 0.62, "iao_charge_in_the_clean_stack": 0.85}, {"atom": "Ga147", "bonds_angstrom": {"N143": 1.949, "N163": 1.956, "N135": 1.994}, "bond_angles_degrees": [104.3, 106.0, 111.1], "iao_charge": 0.62, "iao_charge_in_the_clean_stack": 0.85}, {"atom": "Ga160", "bonds_angstrom": {"N132": 1.949, "N176": 1.97, "N133": 1.997}, "bond_angles_degrees": [105.2, 105.9, 110.8], "iao_charge": 0.6, "iao_charge_in_the_clean_stack": 0.85}, {"atom": "Ga123", "bonds_angstrom": {"N103": 1.942, "N112": 1.962, "N99": 1.962}, "bond_angles_degrees": [104.9, 110.6, 111.1], "iao_charge": 0.63, "iao_charge_in_the_clean_stack": 0.85}], "distances_across_the_defect_angstrom": {"Ga147–Ga160": 2.93, "Ga151–Ga123": 2.95, "Ga151–Ga147": 3.13, "Ga151–Ga160": 3.13, "Ga147–Ga123": 3.17, "Ga160–Ga123": 3.19}, "largest_move_of_a_host_atom_angstrom": {"within 5 Å": 0.15, "beyond": 0.03}, "hirshfeld_spins": {"Ga123": 0.16, "Ga160": 0.14, "Ga147": 0.13, "Ga151": 0.12}, "hyperfine_couplings_MHz": [{"atom": "Ga123", "isotope": "Ga-69", "isotropic": 851.5, "principal_values": [811.3, 815.0, 928.1]}, {"atom": "Ga160", "isotope": "Ga-69", "isotropic": 779.3, "principal_values": [743.5, 745.2, 849.2]}, {"atom": "Ga147", "isotope": "Ga-69", "isotropic": 625.3, "principal_values": [593.5, 594.0, 688.4]}, {"atom": "Ga151", "isotope": "Ga-69", "isotropic": 593.6, "principal_values": [565.0, 565.3, 650.5]}], "localised_orbitals": [{"eV": 0.02, "spin": "down", "filling": 1.0, "share_on_the_near_atoms": 0.73, "largest_shares": {"Ga151": 0.11, "Ga147": 0.11, "Ga160": 0.1, "Ga123": 0.08}}, {"eV": 2.51, "spin": "up", "filling": 1.0, "share_on_the_near_atoms": 0.85, "largest_shares": {"Ga123": 0.15, "Ga160": 0.14, "Ga147": 0.13, "Ga151": 0.12}}, {"eV": 3.77, "spin": "down", "filling": 0.0, "share_on_the_near_atoms": 0.77, "largest_shares": {"Ga123": 0.14, "Ga160": 0.13, "Ga147": 0.12, "Ga151": 0.11}}, {"eV": 4.12, "spin": "up", "filling": 0.0, "share_on_the_near_atoms": 0.68, "largest_shares": {"Ga151": 0.16, "Ga123": 0.14, "Ga147": 0.07, "Ga160": 0.06}}, {"eV": 4.24, "spin": "down", "filling": 0.0, "share_on_the_near_atoms": 0.62, "largest_shares": {"Ga151": 0.14, "Ga123": 0.11, "Ga147": 0.07, "Ga160": 0.06}}], "included_correction_for_periodic_images_eV": 0.0, "near_atoms_angstrom": {"Ga151": [1.55, -0.89, 0.5], "Ga147": [-0.11, 1.75, 0.67], "Ga160": [-1.57, -0.78, 0.69], "Ga123": [0.11, -0.06, -1.93], "N133": [-1.56, -2.66, 0.02], "N167": [1.59, -0.88, 2.5], "N135": [1.52, 2.7, 0.02], "N112": [-1.54, -0.9, -2.56], "N99": [0.01, 1.8, -2.56], "N142": [1.6, -2.77, -0.02], "N131": [3.2, 0.0, -0.03], "N132": [-3.21, 0.02, 0.0], "Ga187": [-0.01, 0.01, 3.21], "N143": [-1.62, 2.78, 0.0], "N163": [0.02, 1.87, 2.62], "N176": [-1.64, -0.93, 2.65], "N103": [1.67, -0.96, -2.66]}}, "change of HSE06's formation energy in a cell of twice the area, eV": 0.0}, {"charge": "−1", "formation_energy_eV": {"HSE06": 7.35, "HISS": 8.39, "r²SCAN": 6.87}, "in_HSE06": {"net_spin_moment_mu_B": 0, "atoms": [{"atom": "Ga151", "bonds_angstrom": {"N131": 1.968, "N142": 1.972, "N167": 2.095, "Ga123": 2.666}, "bond_angles_degrees": [97.8, 98.2, 100.3, 101.6, 110.3, 146.4], "iao_charge": 0.55, "iao_charge_in_the_clean_stack": 0.85}, {"atom": "Ga147", "bonds_angstrom": {"N143": 1.973, "N163": 1.983, "N135": 2.079, "Ga160": 2.666}, "bond_angles_degrees": [98.0, 98.8, 100.1, 101.7, 111.8, 145.2], "iao_charge": 0.54, "iao_charge_in_the_clean_stack": 0.85}, {"atom": "Ga160", "bonds_angstrom": {"N132": 1.97, "N176": 1.998, "N133": 2.084, "Ga147": 2.666}, "bond_angles_degrees": [97.5, 99.1, 100.7, 101.7, 111.3, 144.9], "iao_charge": 0.53, "iao_charge_in_the_clean_stack": 0.85}, {"atom": "Ga123", "bonds_angstrom": {"N103": 1.972, "N112": 2.012, "N99": 2.016, "Ga151": 2.666}, "bond_angles_degrees": [81.9, 99.0, 109.0, 109.4, 126.9, 127.0], "iao_charge": 0.54, "iao_charge_in_the_clean_stack": 0.85}], "distances_across_the_defect_angstrom": {"Ga151–Ga123": 2.67, "Ga147–Ga160": 2.67, "Ga151–Ga160": 3.09, "Ga151–Ga147": 3.1, "Ga147–Ga123": 3.15, "Ga160–Ga123": 3.15}, "new_bonds_angstrom": {"Ga123–Ga151": 2.67, "Ga147–Ga160": 2.67}, "largest_move_of_a_host_atom_angstrom": {"within 5 Å": 0.3, "beyond": 0.07}, "localised_orbitals": [{"eV": 0.08, "spin": "both", "filling": 1.0, "share_on_the_near_atoms": 0.57, "largest_shares": {"Ga160": 0.07, "Ga151": 0.07, "Ga147": 0.07, "Ga123": 0.06}}, {"eV": 2.62, "spin": "both", "filling": 1.0, "share_on_the_near_atoms": 0.85, "largest_shares": {"Ga123": 0.14, "Ga160": 0.13, "Ga147": 0.13, "Ga151": 0.12}}, {"eV": 4.83, "spin": "both", "filling": 0.0, "share_on_the_near_atoms": 0.49, "largest_shares": {"Ga151": 0.1, "Ga123": 0.09, "Ga147": 0.05, "Ga160": 0.05}}, {"eV": 4.97, "spin": "both", "filling": 0.0, "share_on_the_near_atoms": 0.41, "largest_shares": {"Ga160": 0.09, "Ga147": 0.07, "Ga151": 0.04, "Ga123": 0.04}}], "included_correction_for_periodic_images_eV": 0.08, "near_atoms_angstrom": {"Ga151": [1.51, -0.87, 0.36], "Ga160": [-1.55, -0.64, 0.73], "Ga147": [-0.22, 1.67, 0.72], "Ga123": [0.2, -0.11, -1.84], "N167": [1.56, -0.86, 2.45], "N133": [-1.55, -2.61, 0.04], "N135": [1.48, 2.66, 0.04], "N112": [-1.51, -0.89, -2.55], "N99": [0.01, 1.76, -2.55], "Ga187": [-0.02, 0.02, 3.2], "N131": [3.23, 0.0, -0.04], "N142": [1.62, -2.8, -0.03], "N132": [-3.25, 0.04, 0.0], "N143": [-1.66, 2.82, 0.01], "N163": [0.0, 1.9, 2.68], "N176": [-1.67, -0.93, 2.7], "N103": [1.73, -1.0, -2.72]}}, "change of HSE06's formation energy in a cell of twice the area, eV": 0.01, "higher_forms_without_the_electronic_search": {"r²SCAN": [{"eV_higher": 0.05, "net_spin_moment_mu_B": 0, "new_bonds_angstrom": {"Ga123–Ga160": 2.66, "Ga147–Ga151": 2.65}}]}}], "to_add_to_HSE06's_formation_energies_eV": {"with N from GaN that is in equilibrium with the element Ga": -1.12}, "charges_tried_and_not_held": {"HSE06": {"−2": "an electron lay in the stack's own empty states, wholly or in part"}, "r²SCAN": {"−2": "an electron lay in the stack's own empty states, wholly or in part", "−3": "an electron lay in the stack's own empty states, wholly or in part", "−4": "an electron lay in the stack's own empty states, wholly or in part"}}, "agreement_of_the_functionals": {"formation_energies_of_one_sign": "4 of 5"}, "run_times": ["r²SCAN relaxation in our DFT code, 17 runs (319 to 320 atoms): 85 to 707 s each on 16 vCPUs (AMD EPYC, AMD EPYC 9755, Intel Xeon, Intel Xeon 6975P-C, Intel Xeon Platinum 8488C).", "search of the defect's forms with the learned potential PET-MAD, 2 runs (319 atoms): 276 to 361 s each on 16 vCPUs (AMD EPYC).", "r²SCAN single point with a search for lower states in our DFT code, 6 runs (319 to 320 atoms): 108 to 342 s each on 32 vCPUs (AMD EPYC).", "r²SCAN rough single points on the proposed forms in our DFT code, 4 runs (319 atoms): 118 to 367 s each on 16 vCPUs (AMD EPYC, AMD EPYC 9755, Intel Xeon).", "r²SCAN relaxation in our DFT code, 14 runs (319 atoms): 148 to 539 s each on 32 vCPUs (AMD EPYC, AMD EPYC 9755, Intel Xeon).", "relaxations with a learned potential, and not DFT, 10 runs (319 atoms): 6 to 15 s each on one shared H100.", "HSE06 relaxation in our DFT code, 8 runs (319 to 320 atoms): 198 to 866 s each on 32 vCPUs (AMD EPYC, Intel Xeon).", "HSE06 single point with a search for lower states in our DFT code (320 atoms): 49 s on one H200.", "HSE06 single point with a search for lower states in our DFT code, 12 runs (319 atoms): 48 to 217 s each on one H100.", "HISS single point with a search for lower states in our DFT code, 5 runs (319 atoms): 63 to 78 s each on one H100.", "HISS single point with a search for lower states in our DFT code (320 atoms): 75 s on one H200.", "TASK single point with a search for lower states in our DFT code, 5 runs (319 atoms): 17 to 23 s each on one H100.", "TASK single point with a search for lower states in our DFT code (320 atoms): 121 s on 32 vCPUs (AMD EPYC).", "HSE06 relaxation in our DFT code (640 atoms): 41 s on one H200.", "HSE06 relaxation in our DFT code, 5 runs (639 atoms): 54 to 107 s each on one H100."]}